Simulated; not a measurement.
{"formula": "Cu2CdSnSe4", "space_group": "I-42m", "property": "barrier to an atom's migration", "of": {"atom": "Cu", "mechanism": "vacancy", "path": "the easiest"}, "method": {"name": "r²SCAN in a supercell, on paths from nudged elastic bands in the learned potential PET-MAD", "program": "The DFT code, with UPET 0.3.1 and ASE 3.30 for the paths", "known_error": "For vacancies in eight pure metals in our tests, plain r²SCAN missed measured barriers by 0.12 eV on average."}, "notes": ["The barrier is the least energy, above the lowest form of one isolated vacancy, at which the hops that were found join into an endless path. The energy to make the vacancy, its binding to other defects, and zero-point motion are left out.", "The supercell has 64 atoms and repeats every 11.7 Å, with the crystal's lattice held. The vacancy is neutral, since the crystal comes out as a metal. If the real one has a gap, its vacancy may be charged, and have another barrier.", "The potential's own figures, the neighbours at the saddle and the size corrections come from structures that the learned potential PET-MAD relaxed and DFT didn't. The potential was trained on r²SCAN.", "Each energy has its own size correction, for the strain between the defect and its periodic copies, which the potential finds in a cell of 320 atoms.", "The search follows a limited number of forms and hops, and can miss a lower path.", "Fixed settings of the search for hops, unless a run says otherwise: BFGS relaxes the defect's forms to 0.015 eV/Å or for 150 steps, whichever comes first. Each hop is first relaxed halfway along, in up to 5 of the roomiest ways past the atoms in between. Only hops that may bear on a barrier, and a few more, get a band, by one of those ways. Another way gets one only if its middle lies below that band's top, so a lower way can be missed. A band starts with 5 to 9 images between its ends, and has springs of 1 eV/Å² and the improved tangent. FIRE moves it to 0.3 eV/Å or for 25 steps, and then, with its top image climbing and looser limits for the others, to 0.04 eV/Å or for 80 steps. A band that passes a resting place is split there. A top image that hasn't settled is then moved on its own, by BFGS. A hop is given up if its ends relax to other places, if over 0.12 eV/Å is left on its top image, or if an atom jumps over 2.2 Å between images. In a larger cell BFGS relaxes each form and saddle to 0.01 eV/Å or for 110 steps, with a saddle kept from moving along its band. Any band still running 120 minutes into the search is stopped, and so is any relaxation at 180 minutes.", "Fixed settings of DFT's correction of a hop: it takes up to 10 quasi-Newton steps, which start from the potential's force constants and move no atom over 0.2 Å. They end once the next is predicted to change the energy by under 0.02 eV, or 0.06 after the last that is allowed, and that change is added. A saddle whose first forces reach 0.15 eV/Å (rms) is also tested by a step off it, if any step is left.", "The values leave out spin–orbit coupling.", "The remaining notes are on the crystal's structure and ground state.", "r²SCAN puts Cu's and Ag's filled d levels too high, so such a compound's gap is typically 0.6 to 1.1 eV too narrow, and can close."], "caution": "Some of these results are doubtful; see the notes after them.", "values": {"barrier_by_its_own_sites_alone_eV": 1.08, "path_crosses_the_crystal": "along c", "hops_calculated_in_DFT": [{"between": "two Cu sites", "length_Å": 5.73, "direction": "along c", "saddle_above_the_lowest_form_eV": 1.08}, {"between": "two Cu sites", "length_Å": 4.14, "direction": "along ⟨110⟩", "saddle_above_the_lowest_form_eV": 1.15}, {"between": "two Cu sites", "length_Å": 5.85, "direction": "along a", "saddle_above_the_lowest_form_eV": 1.21}], "neighbours_of_the_moving_atom": {"at_the_limiting_saddle": "3 Se at 2.38 to 2.56 Å and 1 Cd at 2.76 Å", "nearest_other_atom_there": "Sn at 2.89 Å", "nearest_Se_there_had_they_not_moved": "2.35 to 2.70 Å", "nearest_Se_when_it_is_on_its_lattice_site": "4 at 2.42 Å"}, "size_correction_in_the_barrier_eV": -0.02, "by_the_learned_potential_alone": {"barrier_by_its_own_sites_alone_eV": 1.04, "energies_along_the_limiting_hop_without_size_correction_eV": [0.0, 0.15, 0.52, 0.9, 1.06, 1.05, 1.06, 0.97, 0.56, 0.18, 0.0], "limiting_hop_bows_by_Å": 0.4}}, "structure": {"cell": {"a": 5.853, "c": 11.467}, "sites": [["Cu", "4d", 0, 0.5, 0.25], ["Cd", "2a", 0, 0, 0], ["Sn", "2b", 0, 0, 0.5], ["Se", "8i", 0.2441, 0.2441, 0.3595]], "relaxed_in": "r²SCAN", "starting_structure": "a measured one from the Crystallography Open Database"}, "ground_state": {"method": "r²SCAN", "program": "dft", "energy_above_hull_meV_per_atom": 7, "magnetic_order": "none"}, "notes_on_the_results": {"notes": ["Only hops between Cu's own sites were tried, and the limiting one is 5.73 Å long, while Cd has like sites 4.10 Å from them. A path by way of those is probably lower, so this needn't be Cu's real barrier. In three zinc-blende alloys, an ion's barrier by such long hops was 1.7 to 2.3 times that by short ones, at a composition where it had most of the sites.", "For the lowest vacancy, the limiting saddle and the other saddles, DFT's energy is that of a structure which the potential relaxed and DFT didn't, since DFT's forces on it were already small. The search tries no hop longer than 6.3 Å, and the 1.08 eV hop is nearly that long, so it may have missed a lower path.", "On the potential's vacancy and saddle, r²SCAN found forces of 0.03 eV/Å (rms), for which the change from relaxing, under 0.02 eV, was only estimated.", "Joining hops into one network in all three directions takes 1.15 eV, by a calculation that rests partly on structures which only the potential relaxed.", "In the supercell the potential has 1.06 eV for the saddle that limits its own easiest path, and on the same structures, with no atom moved, a second potential, PET-OMat, has 1.04 eV."]}, "run_times": {"this_property": ["The learned potential PET-MAD, relaxations and nudged elastic bands for a vacancy's hops, then single points of the smaller cell in PET-OMat (63 atoms, at least 3 paths, minima and saddles relaxed again with 319 atoms): 3.4 min on 16 vCPUs (AMD EPYC).", "The learned potential PET-MAD, finite-difference Hessian to precondition DFT's steps, 4 runs (63 atoms): 37 to 63 s each on 4 vCPUs, summing to 3.5 min.", "r²SCAN single point, 4 runs (63 atoms, 32 k-points): 70 s to 8.7 min each on 16 vCPUs, summing to 15 min.", "Together these used 5.1 vCPU-hours."]}}